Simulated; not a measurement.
{"formula": "AsI3", "space_group": "P-31m", "property": "electric field gradients and quadrupole couplings", "method": {"name": "r²SCAN+rVV10", "program": "dft", "known_error": "In our tests on 74 crystals, 83 quadrupole couplings of various elements lay typically 10% from the measured ones, and within 25% four times in five, though small ones can be far off."}, "notes": ["The gradients are for atoms at rest. Vzz is the tensor's principal value of largest size. A coupling is the size of eQVzz/h, for the isotope's tabulated quadrupole moment Q (Stone, IAEA, INDC(NDS)-0833, 2021).", "Spin–orbit coupling is left out, which can move the gradients at and beside I. In our tests it moved some heavy elements' by next to nothing, and Bi's in Bi₂Se₃ by over half.", "The remaining notes are on the crystal's structure and ground state.", "The gap of a halide in r²SCAN+rVV10 is typically 25 to 35% too narrow, by our tests.", "With spin–orbit coupling a gap in r²SCAN+rVV10 is usually too narrow, so it needn't be nearer the real one than the gap without."], "values": {"sites": {"As": {"Vzz_1e21_V_per_m2": 0.32, "asymmetry": 0.0, "isotope": "75As", "quadrupole_coupling_size_MHz": 2.44, "highest_NQR_line_MHz": 1.22}, "I": {"Vzz_1e21_V_per_m2": -52.9, "asymmetry": 0.06, "Vzz_axis": "at 89° to its shortest bond (to As)", "isotope": "127I", "quadrupole_coupling_size_MHz": 879, "highest_NQR_line_MHz": 264}}}, "structure": {"cell": {"a": 7.09, "c": 6.849}, "sites": [["As", "2c", "1/3", "2/3", 0], ["I", "6k", 0.3428, 0, 0.2434]], "relaxed_in": "r²SCAN+rVV10", "starting_structure": "a calculated one from the Alexandria database"}, "ground_state": {"method": "r²SCAN+rVV10", "program": "dft", "energy_above_hull_meV_per_atom": 10, "magnetic_order": "none"}, "notes_on_the_results": {"notes": ["Among the atoms of I, Vzz lies along 3 different directions.", "By Löwdin's projections, I's p orbital along the axis of Vzz holds 1.95 electrons, and the two across it 1.58 each on average. These counts move charge from anions to cations, so they compare only between sites with like neighbours, and to about 0.03 electron. In our tests such counts followed large changes of a gradient, but not always those of about 10%.", "The remaining notes are on the crystal's structure and ground state.", "The crystal lies 10 meV per atom above another structure of this formula, a measured one (COD 9008097) in space group R-3, made of separate AsI₃ molecules."]}, "run_times": {"this_property": ["r²SCAN+rVV10 single point with electric field gradients (8 atoms, 150 k-points): 24 s on 4 vCPUs (Intel Xeon).", "r²SCAN+rVV10 single point (8 atoms, 150 k-points): 37 s on 4 vCPUs (Intel Xeon).", "Together these used 4.1 vCPU-minutes."]}}